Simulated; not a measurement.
{"material": "Sb(0001) on TiO₂(001) (anatase structure)", "family": "metal films on oxides and halides", "design": {"metal": "Sb(0001)", "substrate": "anatase(001)"}, "interface": "Sb(0001) on TiO₂(001) (anatase structure)", "metal_structure": "α-arsenic", "model": "A clean film on a clean face, at 0 K. It is strained to a common cell with at least six of its atoms to a layer, and never to a smaller one or a multiple of that, even where the two lattices match, so it usually meets the face at many different sites. The work of adhesion is the work to part them, or twice the metal's surface energy if that is less. The contact angle follows from it by the Young–Dupré equation.", "method": "r²SCAN+rVV10 with PAW at 450 eV, in the DFT code. The learned potential PET-MAD searched for the face's reconstruction and the film's placing, and DFT relaxed the lowest that it found, with the ceramic's lower half held and the film's outer layers rigid. There is no dipole correction. Each material's crystal and surface energy, and an insulator's band edges, were calculated once beforehand, and aren't among this design's timed runs.", "check_against_measurements": {"summary": "The work of adhesion was compared with published wetting, mostly read at second hand (Harding 1970, Ogino 1973, Li 1992, Gladkikh 2015, and others). Nearly all is of liquid drops, whose works were divided by 0.78, the median ratio of the liquids' measured tensions to the calculated surface energies. On 46 pairs, changes were 0.73 J/m² off, against 0.84 for predicting none, but changes of substrate alone were no better than predicting none, and Fe, Co and Ni on silica came out about 1 J/m² too low. So the least change is supported only for a change of metal. A single contact angle, fitted to all pairs, does better, at 0.60. Pairs that reacted in the laboratory were left out, though some are allowed here, such as Ti on MgO. The angle was not scored, and the height and the barrier are unchecked. Three pairs that were found later, on Y₂O₃ and BaTiO₃, were missed by 0.4 to 0.6 J/m², and leave those figures nearly as they are. Only 16 of the listed crystals were compared, so the rest are unchecked, as are films of Sb, Bi and compounds.", "properties": {"work of adhesion": {"bar": "missed, with an error in a change of 0.73 J/m² where at most 0.45 was allowed, and 73% of signs right where 80% were needed", "least_change_taken_as_resolved": "0.8 J/m²"}}, "failed": {"a work of adhesion's change between two substrates": "an error in a change of 0.68 J/m², against a bar of 0.45 and 0.60 for predicting no change"}}, "warnings": ["A barrier below about 1 eV may be no barrier at all, since r²SCAN's Fermi level stops near its own conduction edge, which lies up to 0.8 eV below HSE06's.", "There is no Hubbard U, and no spin unless the metal is a magnet, so electrons that pass to the oxide's cations are poorly described."], "work_of_adhesion_J_per_m2": 0.34, "work_to_part_J_per_m2": 0.34, "work_to_part_before_sides_relax_J_per_m2": 0.35, "work_to_part_by_PET_MAD_J_per_m2": 0.19, "given_back_as_sides_relax_J_per_m2": {"film": 0.0, "ceramic": 0.01}, "contact_angle_degrees": 83, "metal_surface_energy_J_per_m2": 0.3, "ceramic_surface_energy_mean_of_both_faces_J_per_m2": 1.35, "first_layer_above_highest_ceramic_atom_angstrom": 2.69, "first_layer_to_nearest_ceramic_atom": {"Sb–O": {"least_angstrom": 3.24, "mean_angstrom": 3.42, "film_atoms": 7, "film_atoms_near_the_least": 6, "near_means_within_angstrom": 0.35}, "Sb–Ti": {"least_angstrom": 3.69, "mean_angstrom": 3.85, "film_atoms": 7, "film_atoms_near_the_least": 6, "near_means_within_angstrom": 0.35}}, "in_the_top_angstrom_of_a_cell_of_the_bare_face": "2 O and 1 Ti", "area_angstrom2": 114.0, "film_principal_strains": [0.0074, -0.0029], "angle_as_laid_between_film_shortest_in_plane_bond_and_face_shortest_repeat_degrees": 0.0, "k_mesh": [4, 2, 1], "electron_barrier_with_HSE06_edges_eV": 0.2, "ceramic_HSE06_gap_on_its_mesh_eV": 3.67, "barrier_range_over_the_middle_atoms_eV": 0.31, "barrier_definition": "The bulk's HSE06 conduction edge, lined up on the electrostatic potential at the slab's middle atoms, less the slab's r²SCAN+rVV10 Fermi level. The range is the span of those atoms' line-ups. That span is between single sites of a thin, relaxed slab, and isn't the mean's error. In 173 test designs the innermost atoms alone moved the mean by at most about 0.25 eV.", "bulk_HSE06_and_r2SCAN_edges_seconds_on_16_CPUs": 140, "crystals": ["Sb is indexed in R-3m, with a = 4.328 Å, c = 11.344 Å, as DFT relaxed it. It started from the Crystallography Open Database's entry 9009655, which PET-MAD relaxed first."], "structure_relaxed_by_PET_MAD": {"cell_angstrom": [[-7.551, 0.0, 0.0], [-3.776, -15.103, 0.0], [0.0, 0.0, 31.095]], "elements": ["O", "O", "O", "O", "O", "O", "O", "O", "Ti", "Ti", "Ti", "Ti", "Ti", "Ti", "Ti", "Ti", "O", "O", "O", "O", "O", "O", "O", "O", "O", "O", "O", "O", "O", "O", "O", "O", "Ti", "Ti", "Ti", "Ti", "Ti", "Ti", "Ti", "Ti", "O", "O", "O", "O", "O", "O", "O", "O", "O", "O", "O", "O", "O", "O", "O", "O", "Ti", "Ti", "Ti", "Ti", "Ti", "Ti", "Ti", "Ti", "O", "O", "O", "O", "O", "O", "O", "O", "O", "O", "O", "O", "O", "O", "O", "O", "Ti", "Ti", "Ti", "Ti", "Ti", "Ti", "Ti", "Ti", "O", "O", "O", "O", "O", "O", "O", "O", "Sb", "Sb", "Sb", "Sb", "Sb", "Sb", "Sb", "Sb", "Sb", "Sb", "Sb", "Sb", "Sb", "Sb", "Sb", "Sb", "Sb", "Sb", "Sb", "Sb", "Sb", "Sb", "Sb", "Sb", "Sb", "Sb", "Sb", "Sb", "Sb", "Sb", "Sb", "Sb", "Sb", "Sb", "Sb", "Sb", "Sb", "Sb", "Sb", "Sb", "Sb", "Sb"], "positions_angstrom": [[-7.55, -9.641, 5.5], [-7.55, -5.865, 5.5], [-7.55, -2.09, 5.5], [-3.775, -9.641, 5.5], [-3.775, -5.865, 5.5], [-3.775, -2.09, 5.5], [-7.55, -13.416, 5.5], [-3.775, -13.416, 5.5], [-7.551, -11.29, 6.056], [-7.551, -7.514, 6.056], [-7.551, -3.739, 6.056], [-3.775, -11.29, 6.056], [-3.775, -7.514, 6.056], [-3.775, -3.739, 6.056], [-7.551, -15.066, 6.056], [-3.775, -15.066, 6.056], [-5.663, -11.521, 6.418], [-5.663, -7.745, 6.418], [-5.663, -3.97, 6.418], [-9.439, -11.521, 6.418], [-9.439, -7.745, 6.418], [-1.887, -3.97, 6.418], [-1.887, -0.194, 6.418], [-5.663, -0.194, 6.418], [-7.551, -11.235, 7.98], [-7.551, -7.46, 7.98], [-7.551, -3.684, 7.98], [-3.775, -11.235, 7.98], [-3.775, -7.46, 7.98], [-3.775, -3.684, 7.98], [-7.551, -15.011, 7.98], [-3.775, -15.011, 7.98], [-5.662, -11.36, 8.373], [-5.662, -7.584, 8.373], [-5.662, -3.809, 8.373], [-9.438, -11.36, 8.373], [-9.438, -7.584, 8.373], [-1.887, -3.809, 8.373], [-1.887, -0.033, 8.373], [-5.662, -0.033, 8.373], [-5.664, -9.439, 8.784], [-5.664, -5.664, 8.784], [-5.664, -1.888, 8.784], [-9.439, -9.439, 8.784], [-1.888, -5.664, 8.784], [-1.888, -1.888, 8.784], [-5.664, -13.215, 8.784], [-9.439, -13.215, 8.784], [-5.652, -11.327, 10.367], [-5.651, -7.551, 10.365], [-5.65, -3.774, 10.366], [-9.427, -11.326, 10.367], [-1.875, -7.55, 10.368], [-1.874, -3.773, 10.37], [-1.875, 0.001, 10.369], [-5.65, 0.001, 10.367], [-5.653, -9.486, 10.76], [-5.652, -5.71, 10.76], [-5.651, -1.934, 10.761], [-9.426, -9.485, 10.761], [-1.872, -5.711, 10.766], [-1.872, -1.937, 10.767], [-5.651, -13.263, 10.763], [-9.427, -13.261, 10.76], [-7.541, -9.349, 11.163], [-7.54, -5.572, 11.165], [-7.54, -1.794, 11.169], [-3.764, -9.348, 11.162], [-3.76, -5.571, 11.163], [-3.759, -1.796, 11.166], [-7.538, -13.123, 11.165], [-3.765, -13.122, 11.167], [-5.652, -9.613, 12.728], [-5.651, -5.846, 12.721], [-5.649, -2.071, 12.725], [-9.429, -9.604, 12.735], [-1.875, -5.838, 12.745], [-1.874, -2.063, 12.752], [-5.651, -13.386, 12.743], [-9.428, -13.385, 12.73], [-7.539, -9.395, 13.085], [-7.532, -5.622, 13.09], [-7.529, -1.838, 13.091], [-3.767, -9.392, 13.081], [-3.769, -5.629, 13.082], [-3.768, -1.846, 13.083], [-7.543, -13.166, 13.084], [-3.761, -13.159, 13.087], [-7.545, -11.494, 13.649], [-7.534, -7.725, 13.652], [-7.528, -3.951, 13.652], [-3.77, -11.48, 13.644], [-3.777, -7.714, 13.651], [-3.778, -3.958, 13.668], [-3.776, -0.173, 13.653], [-7.532, -0.163, 13.648], [-5.808, -6.165, 16.359], [-1.985, -4.013, 16.306], [-5.822, -1.851, 16.358], [-5.78, -10.479, 16.35], [-9.539, -8.339, 16.337], [-5.767, -14.791, 16.321], [-9.568, -12.649, 16.358], [-3.261, -6.157, 17.823], [-7.051, -4.011, 17.863], [-3.269, -1.856, 17.817], [-3.26, -10.473, 17.852], [-7.036, -8.336, 17.864], [-10.825, -14.797, 17.864], [-7.036, -12.654, 17.847], [-8.316, -6.171, 20.303], [-4.541, -4.014, 20.303], [-0.765, -1.856, 20.303], [-8.316, -10.486, 20.303], [-4.541, -8.329, 20.303], [-8.316, -14.801, 20.303], [-4.541, -12.644, 20.303], [-5.799, -6.171, 21.813], [-2.023, -4.014, 21.813], [-5.799, -1.856, 21.813], [-5.799, -10.486, 21.813], [-9.575, -8.329, 21.813], [-5.799, -14.801, 21.813], [-9.575, -12.644, 21.813], [-3.282, -6.171, 24.084], [-7.058, -4.014, 24.084], [-3.282, -1.856, 24.084], [-3.282, -10.486, 24.084], [-7.058, -8.329, 24.084], [-10.833, -14.801, 24.084], [-7.058, -12.644, 24.084], [-8.316, -6.171, 25.595], [-4.541, -4.014, 25.595], [-0.765, -1.856, 25.595], [-8.316, -10.486, 25.595], [-4.541, -8.329, 25.595], [-8.316, -14.801, 25.595], [-4.541, -12.644, 25.595]]}, "structure_relaxed_by_DFT": {"cell_angstrom": [[-7.551, 0.0, 0.0], [-3.776, -15.103, 0.0], [0.0, 0.0, 31.095]], "elements": ["O", "O", "O", "O", "O", "O", "O", "O", "Ti", "Ti", "Ti", "Ti", "Ti", "Ti", "Ti", "Ti", "O", "O", "O", "O", "O", "O", "O", "O", "O", "O", "O", "O", "O", "O", "O", "O", "Ti", "Ti", "Ti", "Ti", "Ti", "Ti", "Ti", "Ti", "O", "O", "O", "O", "O", "O", "O", "O", "O", "O", "O", "O", "O", "O", "O", "O", "Ti", "Ti", "Ti", "Ti", "Ti", "Ti", "Ti", "Ti", "O", "O", "O", "O", "O", "O", "O", "O", "O", "O", "O", "O", "O", "O", "O", "O", "Ti", "Ti", "Ti", "Ti", "Ti", "Ti", "Ti", "Ti", "O", "O", "O", "O", "O", "O", "O", "O", "Sb", "Sb", "Sb", "Sb", "Sb", "Sb", "Sb", "Sb", "Sb", "Sb", "Sb", "Sb", "Sb", "Sb", "Sb", "Sb", "Sb", "Sb", "Sb", "Sb", "Sb", "Sb", "Sb", "Sb", "Sb", "Sb", "Sb", "Sb", "Sb", "Sb", "Sb", "Sb", "Sb", "Sb", "Sb", "Sb", "Sb", "Sb", "Sb", "Sb", "Sb", "Sb"], "positions_angstrom": [[-7.55, -9.641, 5.5], [-7.55, -5.865, 5.5], [-7.55, -2.09, 5.5], [-3.775, -9.641, 5.5], [-3.775, -5.865, 5.5], [-3.775, -2.09, 5.5], [-7.55, -13.416, 5.5], [-3.775, -13.416, 5.5], [-7.551, -11.29, 6.056], [-7.551, -7.514, 6.056], [-7.551, -3.739, 6.056], [-3.775, -11.29, 6.056], [-3.775, -7.514, 6.056], [-3.775, -3.739, 6.056], [-7.551, -15.066, 6.056], [-3.775, -15.066, 6.056], [-5.663, -11.521, 6.418], [-5.663, -7.745, 6.418], [-5.663, -3.97, 6.418], [-9.439, -11.521, 6.418], [-9.439, -7.745, 6.418], [-1.887, -3.97, 6.418], [-1.887, -0.194, 6.418], [-5.663, -0.194, 6.418], [-7.551, -11.235, 7.98], [-7.551, -7.46, 7.98], [-7.551, -3.684, 7.98], [-3.775, -11.235, 7.98], [-3.775, -7.46, 7.98], [-3.775, -3.684, 7.98], [-7.551, -15.011, 7.98], [-3.775, -15.011, 7.98], [-5.662, -11.36, 8.373], [-5.662, -7.584, 8.373], [-5.662, -3.809, 8.373], [-9.438, -11.36, 8.373], [-9.438, -7.584, 8.373], [-1.887, -3.809, 8.373], [-1.887, -0.033, 8.373], [-5.662, -0.033, 8.373], [-5.664, -9.439, 8.784], [-5.664, -5.664, 8.784], [-5.664, -1.888, 8.784], [-9.439, -9.439, 8.784], [-1.888, -5.664, 8.784], [-1.888, -1.888, 8.784], [-5.664, -13.215, 8.784], [-9.439, -13.215, 8.784], [-5.66, -11.328, 10.358], [-5.659, -7.553, 10.357], [-5.658, -3.777, 10.357], [-9.434, -11.327, 10.36], [-1.882, -7.551, 10.361], [-1.881, -3.776, 10.36], [-1.883, -0.001, 10.36], [-5.658, -0.0, 10.359], [-5.661, -9.457, 10.768], [-5.661, -5.679, 10.766], [-5.66, -1.903, 10.767], [-9.433, -9.456, 10.772], [-1.88, -5.681, 10.773], [-1.88, -1.906, 10.774], [-5.66, -13.234, 10.772], [-9.435, -13.23, 10.77], [-7.548, -9.362, 11.179], [-7.549, -5.586, 11.178], [-7.549, -1.807, 11.178], [-3.77, -9.359, 11.178], [-3.767, -5.584, 11.178], [-3.766, -1.81, 11.179], [-7.546, -13.136, 11.18], [-3.773, -13.133, 11.178], [-5.659, -9.625, 12.727], [-5.658, -5.853, 12.714], [-5.659, -2.076, 12.714], [-9.435, -9.615, 12.74], [-1.882, -5.839, 12.752], [-1.88, -2.072, 12.752], [-5.659, -13.4, 12.742], [-9.436, -13.397, 12.725], [-7.543, -9.411, 13.106], [-7.535, -5.632, 13.107], [-7.536, -1.851, 13.106], [-3.774, -9.405, 13.099], [-3.776, -5.638, 13.098], [-3.776, -1.867, 13.101], [-7.549, -13.19, 13.104], [-3.768, -13.176, 13.102], [-7.552, -11.528, 13.659], [-7.538, -7.747, 13.654], [-7.529, -3.967, 13.65], [-3.78, -11.504, 13.646], [-3.792, -7.733, 13.651], [-3.796, -3.97, 13.661], [-3.789, -0.204, 13.665], [-7.54, -0.182, 13.645], [-5.811, -6.157, 16.364], [-1.955, -4.007, 16.33], [-5.815, -1.859, 16.369], [-5.776, -10.457, 16.358], [-9.526, -8.346, 16.353], [-5.741, -14.767, 16.339], [-9.56, -12.661, 16.372], [-3.265, -6.162, 17.834], [-7.039, -4.01, 17.91], [-3.262, -1.844, 17.827], [-3.264, -10.482, 17.878], [-7.035, -8.322, 17.898], [-10.814, -14.799, 17.905], [-7.034, -12.633, 17.869], [-8.315, -6.171, 20.23], [-4.539, -4.014, 20.23], [-0.764, -1.856, 20.23], [-8.315, -10.486, 20.23], [-4.539, -8.329, 20.23], [-8.315, -14.801, 20.23], [-4.539, -12.644, 20.23], [-5.798, -6.171, 21.741], [-2.022, -4.014, 21.741], [-5.798, -1.856, 21.741], [-5.798, -10.486, 21.741], [-9.574, -8.329, 21.741], [-5.798, -14.801, 21.741], [-9.574, -12.644, 21.741], [-3.281, -6.171, 24.012], [-7.056, -4.014, 24.012], [-3.281, -1.856, 24.012], [-3.281, -10.486, 24.012], [-7.056, -8.329, 24.012], [-10.832, -14.801, 24.012], [-7.056, -12.644, 24.012], [-8.315, -6.171, 25.522], [-4.539, -4.014, 25.522], [-0.764, -1.856, 25.522], [-8.315, -10.486, 25.522], [-4.539, -8.329, 25.522], [-8.315, -14.801, 25.522], [-4.539, -12.644, 25.522]]}, "run_times": ["search of a film's placings with PET-MAD (138 atoms): 113 s on 16 vCPUs (AMD EPYC).", "r²SCAN+rVV10 relaxation of a slab, 5 runs (42 to 138 atoms): 55 to 246 s each on 16 vCPUs (AMD EPYC, Intel Xeon).", "r²SCAN+rVV10 levels of a slab (138 atoms): 105 s on 16 vCPUs (AMD EPYC)."]}